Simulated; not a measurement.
{"material": "monolayer MoSi₂N₄ on Re(0001)", "family": "contacts to monolayer semiconductors", "design": {"channel": "MoSi2N4", "contact": "Re", "face": null}, "system": "monolayer MoSi₂N₄ on Re(0001)", "channel": "MoSi₂N₄", "contact": "Re", "contact_structure": "hcp", "contact_face": "(0001)", "method": "One unstrained sheet on a slab of the contact, relaxed in r²SCAN+rVV10 by our DFT code, with 0.1 eV of Gaussian smearing, from a structure that the learned potential PET-MAD had chosen and relaxed. The free sheet's HSE06 band edges, with spin–orbit shifts from r²SCAN in VASP, are placed by the electrostatic potential at the sheet's innermost atoms. The values are the cells' weighted mean.", "check_against_measurements": {"summary": "Against published spectra of 18 monolayers on clean conductors (such as those of Bruix et al.), hole barriers were 0.20 eV off (root mean square, and 0.64 at worst), and the change from one channel to another 0.13 eV off, while three monolayer transistors' electron barriers (Xing et al. and Liu et al.) were 0.16 to 0.63 eV under the calculated ones. The change from one contact to another is much less sure: in those spectra it was 0.23 eV off, no better than predicting no change (0.20), and in devices, mostly of thicker flakes that were calculated as one sheet, it was 0.34 eV off against 0.42, a gain that rests on one laboratory's series, with only 5 of 14 large calculated changes measured at half their size or more. One more measured contact gave no result, as its relaxation didn't settle. A later comparison, with one spectrum each of MoSSe, WSSe, PtTe₂, phosphorene, arsenene and PbI₂ (such as that of Sakano et al.), was worse: their hole barriers were 0.38 eV off (0.73 for phosphorene), and a change of channel 0.41 eV, against 0.73 for predicting none. Beyond those, only the dichalcogenides of Mo and W, PtSe₂, InSe and GaSe were compared. The other properties, the metallic compounds and most of the other contacts weren't.", "properties": {"electron barrier": {"bar": "missed, with an error of 0.23 eV in a change of contact in spectra, against 0.20 for predicting no change, though it met the bar in devices and, over all the spectra, for a change of channel", "least_change_taken_as_resolved": "0.45 eV"}, "hole barrier": {"bar": "missed, with an error of 0.23 eV in a change of contact in spectra, against 0.20 for predicting no change, though it met the bar in devices and, over all the spectra, for a change of channel", "least_change_taken_as_resolved": "0.45 eV"}}, "failed": {"a barrier's change between two contacts, against spectra": "an error in a change of 0.23 eV, against a bar of 0.40 and 0.20 for predicting no change, though it beat that against devices"}}, "limits": "This is an ideal, clean and static contact to an undoped sheet, unlike a metal that is evaporated straight onto one. The free sheet's edges are moved rigidly, which leaves out the contact's screening of the gap and the mixing of their states. Barriers read from transistors can be far lower. Only pure Fe, Co and Ni have spin, and no charge density wave is looked for, though a contact's free top layer can relax into one. The sheet can shift one thin slab's work function by up to about 0.3 eV.", "definitions": "The electron barrier is the sheet's conduction edge less the Fermi level, and the hole barrier the Fermi level less its valence edge. The spacing is between the two facing planes of atoms. The work of separation parts the two without letting either relax.", "free_sheet": {"structure": "MoSi₂N₄ type (α₁)", "lattice_A": [2.889, 2.889], "ionisation_energy_eV": 5.873, "electron_affinity_eV": 3.496}, "values": {"electron_barrier_eV": 0.313, "hole_barrier_eV": 2.064, "work_function_of_slab_underside_eV": 5.047, "vacuum_level_change_on_adding_sheet_eV": -1.24, "rigid_work_of_separation_J_per_m2": 0.5, "spacing_between_outer_planes_A": 3.172}, "cells": [{"contact_thickness": "4 planes", "contact_strains": [0.0089, 0.0089], "area_A2": 86.75, "weight": 0.5, "values": {"electron_barrier_eV": 0.269, "hole_barrier_eV": 2.108, "work_function_of_slab_underside_eV": 5.045, "vacuum_level_change_on_adding_sheet_eV": -1.283, "rigid_work_of_separation_J_per_m2": 0.508, "spacing_between_outer_planes_A": 3.149}, "largest_force_eV_per_A": 0.012, "structure_from_learned_potential": {"cell_A": [[0.0, 10.009, 0.0], [-8.668, -5.004, 0.0], [0.0, 0.0, 30.094]], "symbols": ["Mo", "N", "Si", "N", "N", "Si", "N", "Mo", "N", "Si", "N", "N", "Si", "N", "Mo", "N", "Si", "N", "N", "Si", "N", "Mo", "N", "Si", "N", "N", "Si", "N", "Mo", "N", "Si", "N", "N", "Si", "N", "Mo", "N", "Si", "N", "N", "Si", "N", "Mo", "N", "Si", "N", "N", "Si", "N", "Mo", "N", "Si", "N", "N", "Si", "N", "Mo", "N", "Si", "N", "N", "Si", "N", "Mo", "N", "Si", "N", "N", "Si", "N", "Mo", "N", "Si", "N", "N", "Si", "N", "Mo", "N", "Si", "N", "N", "Si", "N", "Re", "Re", "Re", "Re", "Re", "Re", "Re", "Re", "Re", "Re", "Re", "Re", "Re", "Re", "Re", "Re", "Re", "Re", "Re", "Re", "Re", "Re", "Re", "Re", "Re", "Re", "Re", "Re", "Re", "Re", "Re", "Re", "Re", "Re", "Re", "Re", "Re", "Re", "Re", "Re", "Re", "Re", "Re", "Re", "Re", "Re", "Re", "Re", "Re", "Re", "Re", "Re"], "positions_A": [[-12.01, 3.465, 19.588], [-12.009, 5.136, 20.851], [-12.006, 5.14, 22.588], [-10.561, 4.308, 23.091], [-12.015, 5.132, 18.325], [-12.001, 5.119, 16.623], [-10.563, 4.279, 16.107], [-9.116, 3.473, 19.59], [-9.119, 5.143, 20.85], [-9.117, 5.141, 22.587], [-7.672, 4.307, 23.091], [-9.128, 5.157, 18.327], [-9.135, 5.153, 16.628], [-7.694, 4.323, 16.105], [-10.566, 5.974, 19.598], [-10.56, 7.644, 20.858], [-10.56, 7.643, 22.592], [-9.114, 6.81, 23.091], [-10.565, 7.653, 18.342], [-10.566, 7.66, 16.643], [-9.139, 6.841, 16.08], [-12.005, 8.478, 19.61], [-12.007, 10.148, 20.858], [-12.007, 10.146, 22.593], [-10.56, 9.313, 23.094], [-12.011, 10.139, 18.343], [-12.016, 10.133, 16.645], [-10.555, 9.334, 16.118], [-7.676, 5.984, 19.588], [-7.671, 7.647, 20.845], [-7.672, 7.644, 22.583], [-6.227, 6.811, 23.088], [-7.674, 7.658, 18.3], [-7.683, 7.665, 16.592], [-6.261, 6.809, 16.034], [-9.112, 8.48, 19.594], [-9.111, 10.148, 20.851], [-9.116, 10.146, 22.588], [-7.671, 9.311, 23.088], [-9.102, 10.145, 18.324], [-9.097, 10.16, 16.623], [-7.651, 9.342, 16.034], [-10.557, 10.976, 19.598], [-10.562, 12.647, 20.851], [-10.562, 12.648, 22.588], [-9.117, 11.814, 23.091], [-10.567, 12.633, 18.328], [-10.56, 12.625, 16.629], [-9.09, 11.826, 16.106], [-4.787, 5.977, 19.594], [-4.786, 7.644, 20.846], [-4.784, 7.644, 22.584], [-3.339, 6.812, 23.091], [-4.794, 7.636, 18.3], [-4.794, 7.621, 16.593], [-3.35, 6.773, 16.083], [-6.227, 8.477, 19.58], [-6.226, 10.144, 20.846], [-6.228, 10.144, 22.584], [-4.783, 9.311, 23.088], [-6.215, 10.142, 18.301], [-6.2, 10.145, 16.593], [-4.764, 9.279, 16.035], [-7.662, 10.98, 19.589], [-7.671, 12.65, 20.851], [-7.673, 12.647, 22.588], [-6.229, 11.812, 23.091], [-7.655, 12.652, 18.328], [-7.651, 12.659, 16.629], [-6.187, 11.819, 16.082], [-4.782, 10.975, 19.594], [-4.785, 12.647, 20.858], [-4.784, 12.647, 22.593], [-3.337, 11.813, 23.094], [-4.775, 12.648, 18.344], [-4.765, 12.645, 16.645], [-3.32, 11.799, 16.12], [-6.226, 13.487, 19.598], [-6.232, 15.156, 20.851], [-6.228, 15.15, 22.588], [-4.784, 14.316, 23.094], [-6.233, 15.164, 18.324], [-6.247, 15.158, 16.622], [-4.802, 14.308, 16.12], [0.066, -0.034, 13.47], [-0.639, 2.606, 13.501], [-2.692, 0.811, 13.476], [-4.696, -1.071, 13.552], [-6.587, -3.102, 13.553], [-1.366, 5.344, 13.476], [-3.336, 3.462, 13.45], [-5.426, 1.555, 13.5], [-7.4, -0.45, 13.553], [-2.012, 8.154, 13.467], [-3.947, 6.228, 13.498], [-5.955, 4.23, 13.476], [-8.065, 2.263, 13.469], [-1.556, -0.385, 11.395], [-2.222, 2.31, 11.395], [-4.223, 0.385, 11.395], [-6.223, -1.54, 11.395], [-8.223, -3.465, 11.395], [-2.889, 5.004, 11.395], [-4.89, 3.08, 11.395], [-6.89, 1.155, 11.395], [-0.222, 4.234, 11.395], [-3.556, 7.699, 11.395], [-5.556, 5.774, 11.395], [-7.557, 3.85, 11.395], [-0.889, 6.929, 11.395], [0.0, 0.0, 9.093], [-0.667, 2.695, 9.093], [-2.667, 0.77, 9.093], [-4.667, -1.155, 9.093], [-6.668, -3.08, 9.093], [-1.334, 5.389, 9.093], [-3.334, 3.465, 9.093], [-5.334, 1.54, 9.093], [-7.334, -0.385, 9.093], [-2.0, 8.084, 9.093], [-4.0, 6.159, 9.093], [-6.001, 4.234, 9.093], [-8.001, 2.31, 9.093], [-1.556, -0.385, 7.0], [-2.222, 2.31, 7.0], [-4.223, 0.385, 7.0], [-6.223, -1.54, 7.0], [-8.223, -3.465, 7.0], [-2.889, 5.004, 7.0], [-4.89, 3.08, 7.0], [-6.89, 1.155, 7.0], [-0.222, 4.234, 7.0], [-3.556, 7.699, 7.0], [-5.556, 5.774, 7.0], [-7.557, 3.85, 7.0], [-0.889, 6.929, 7.0]]}, "structure_after_dft": {"cell_A": [[0.0, 10.009, 0.0], [-8.668, -5.004, 0.0], [0.0, 0.0, 30.094]], "symbols": ["Mo", "N", "Si", "N", "N", "Si", "N", "Mo", "N", "Si", "N", "N", "Si", "N", "Mo", "N", "Si", "N", "N", "Si", "N", "Mo", "N", "Si", "N", "N", "Si", "N", "Mo", "N", "Si", "N", "N", "Si", "N", "Mo", "N", "Si", "N", "N", "Si", "N", "Mo", "N", "Si", "N", "N", "Si", "N", "Mo", "N", "Si", "N", "N", "Si", "N", "Mo", "N", "Si", "N", "N", "Si", "N", "Mo", "N", "Si", "N", "N", "Si", "N", "Mo", "N", "Si", "N", "N", "Si", "N", "Mo", "N", "Si", "N", "N", "Si", "N", "Re", "Re", "Re", "Re", "Re", "Re", "Re", "Re", "Re", "Re", "Re", "Re", "Re", "Re", "Re", "Re", "Re", "Re", "Re", "Re", "Re", "Re", "Re", "Re", "Re", "Re", "Re", "Re", "Re", "Re", "Re", "Re", "Re", "Re", "Re", "Re", "Re", "Re", "Re", "Re", "Re", "Re", "Re", "Re", "Re", "Re", "Re", "Re", "Re", "Re", "Re", "Re"], "positions_A": [[-12.025, 3.447, 19.778], [-12.025, 5.115, 21.024], [-12.024, 5.116, 22.758], [-10.579, 4.282, 23.255], [-12.026, 5.114, 18.534], [-12.025, 5.111, 16.8], [-10.58, 4.275, 16.32], [-9.134, 3.448, 19.78], [-9.135, 5.117, 21.024], [-9.134, 5.117, 22.759], [-7.69, 4.282, 23.255], [-9.137, 5.119, 18.537], [-9.14, 5.119, 16.806], [-7.696, 4.288, 16.32], [-10.581, 5.951, 19.781], [-10.578, 7.619, 21.026], [-10.579, 7.619, 22.76], [-9.134, 6.785, 23.255], [-10.58, 7.62, 18.538], [-10.58, 7.621, 16.804], [-9.14, 6.79, 16.311], [-12.024, 8.453, 19.783], [-12.024, 10.122, 21.025], [-12.024, 10.121, 22.76], [-10.579, 9.287, 23.255], [-12.024, 10.12, 18.537], [-12.025, 10.119, 16.804], [-10.576, 9.29, 16.32], [-7.691, 5.953, 19.778], [-7.689, 7.62, 21.022], [-7.69, 7.619, 22.757], [-6.245, 6.785, 23.254], [-7.69, 7.622, 18.527], [-7.692, 7.624, 16.79], [-6.254, 6.787, 16.292], [-9.134, 8.453, 19.779], [-9.132, 10.121, 21.024], [-9.134, 10.121, 22.759], [-7.689, 9.287, 23.254], [-9.13, 10.12, 18.534], [-9.129, 10.123, 16.801], [-7.684, 9.294, 16.294], [-10.578, 10.954, 19.781], [-10.58, 12.622, 21.024], [-10.579, 12.623, 22.759], [-9.134, 11.789, 23.255], [-10.58, 12.619, 18.537], [-10.579, 12.617, 16.806], [-9.127, 11.791, 16.321], [-4.801, 5.951, 19.779], [-4.802, 7.619, 21.022], [-4.801, 7.619, 22.757], [-3.356, 6.785, 23.255], [-4.803, 7.617, 18.526], [-4.803, 7.614, 16.79], [-3.358, 6.777, 16.31], [-6.245, 8.453, 19.775], [-6.244, 10.12, 21.022], [-6.245, 10.121, 22.757], [-4.801, 9.287, 23.254], [-6.242, 10.12, 18.527], [-6.239, 10.121, 16.791], [-4.797, 9.279, 16.292], [-7.687, 10.955, 19.778], [-7.689, 12.623, 21.024], [-7.69, 12.623, 22.759], [-6.245, 11.788, 23.255], [-7.686, 12.624, 18.537], [-7.685, 12.626, 16.806], [-6.237, 11.792, 16.312], [-4.8, 10.954, 19.779], [-4.801, 12.623, 21.025], [-4.801, 12.623, 22.76], [-3.356, 11.789, 23.255], [-4.799, 12.624, 18.538], [-4.798, 12.624, 16.804], [-3.354, 11.785, 16.32], [-6.244, 13.459, 19.781], [-6.246, 15.127, 21.024], [-6.245, 15.126, 22.758], [-4.801, 14.291, 23.255], [-6.246, 15.13, 18.534], [-6.25, 15.13, 16.8], [-4.805, 14.292, 16.32], [0.018, -0.01, 13.154], [-0.659, 2.676, 13.162], [-2.665, 0.781, 13.155], [-4.671, -1.133, 13.178], [-6.647, -3.089, 13.178], [-1.344, 5.387, 13.155], [-3.334, 3.465, 13.151], [-5.355, 1.541, 13.162], [-7.353, -0.399, 13.177], [-2.0, 8.105, 13.154], [-3.988, 6.177, 13.164], [-5.991, 4.226, 13.156], [-8.018, 2.3, 13.153], [-1.556, -0.385, 11.1], [-2.222, 2.31, 11.1], [-4.223, 0.385, 11.1], [-6.223, -1.54, 11.1], [-8.223, -3.465, 11.1], [-2.889, 5.004, 11.1], [-4.89, 3.08, 11.1], [-6.89, 1.155, 11.1], [-0.222, 4.234, 11.1], [-3.556, 7.699, 11.1], [-5.556, 5.774, 11.1], [-7.557, 3.85, 11.1], [-0.889, 6.929, 11.1], [0.0, 0.0, 8.777], [-0.667, 2.695, 8.777], [-2.667, 0.77, 8.777], [-4.667, -1.155, 8.777], [-6.668, -3.08, 8.777], [-1.334, 5.389, 8.777], [-3.334, 3.465, 8.777], [-5.334, 1.54, 8.777], [-7.334, -0.385, 8.777], [-2.0, 8.084, 8.777], [-4.0, 6.159, 8.777], [-6.001, 4.234, 8.777], [-8.001, 2.31, 8.777], [-1.556, -0.385, 6.708], [-2.222, 2.31, 6.708], [-4.223, 0.385, 6.708], [-6.223, -1.54, 6.708], [-8.223, -3.465, 6.708], [-2.889, 5.004, 6.708], [-4.89, 3.08, 6.708], [-6.89, 1.155, 6.708], [-0.222, 4.234, 6.708], [-3.556, 7.699, 6.708], [-5.556, 5.774, 6.708], [-7.557, 3.85, 6.708], [-0.889, 6.929, 6.708]]}}, {"contact_thickness": "5 planes", "contact_strains": [0.0089, 0.0089], "area_A2": 86.75, "weight": 0.5, "values": {"electron_barrier_eV": 0.357, "hole_barrier_eV": 2.02, "work_function_of_slab_underside_eV": 5.05, "vacuum_level_change_on_adding_sheet_eV": -1.198, "rigid_work_of_separation_J_per_m2": 0.491, "spacing_between_outer_planes_A": 3.194}, "largest_force_eV_per_A": 0.012, "structure_from_learned_potential": {"cell_A": [[0.0, 10.009, 0.0], [-8.668, -5.004, 0.0], [0.0, 0.0, 32.344]], "symbols": ["Mo", "N", "Si", "N", "N", "Si", "N", "Mo", "N", "Si", "N", "N", "Si", "N", "Mo", "N", "Si", "N", "N", "Si", "N", "Mo", "N", "Si", "N", "N", "Si", "N", "Mo", "N", "Si", "N", "N", "Si", "N", "Mo", "N", "Si", "N", "N", "Si", "N", "Mo", "N", "Si", "N", "N", "Si", "N", "Mo", "N", "Si", "N", "N", "Si", "N", "Mo", "N", "Si", "N", "N", "Si", "N", "Mo", "N", "Si", "N", "N", "Si", "N", "Mo", "N", "Si", "N", "N", "Si", "N", "Mo", "N", "Si", "N", "N", "Si", "N", "Re", "Re", "Re", "Re", "Re", "Re", "Re", "Re", "Re", "Re", "Re", "Re", "Re", "Re", "Re", "Re", "Re", "Re", "Re", "Re", "Re", "Re", "Re", "Re", "Re", "Re", "Re", "Re", "Re", "Re", "Re", "Re", "Re", "Re", "Re", "Re", "Re", "Re", "Re", "Re", "Re", "Re", "Re", "Re", "Re", "Re", "Re", "Re", "Re", "Re", "Re", "Re", "Re", "Re", "Re", "Re", "Re", "Re", "Re", "Re", "Re", "Re", "Re", "Re", "Re"], "positions_A": [[-7.227, 5.837, 21.841], [-7.229, 7.504, 23.099], [-7.225, 7.499, 24.836], [-5.781, 6.666, 25.342], [-7.235, 7.52, 20.566], [-7.251, 7.518, 18.862], [-5.819, 6.668, 18.334], [-4.338, 5.835, 21.855], [-4.341, 7.504, 23.102], [-4.337, 7.5, 24.838], [-2.892, 6.667, 25.344], [-4.348, 7.499, 20.572], [-4.358, 7.487, 18.868], [-2.909, 6.651, 18.37], [-5.786, 8.338, 21.835], [-5.782, 10.002, 23.094], [-5.781, 10.001, 24.832], [-4.336, 9.169, 25.34], [-5.782, 10.003, 20.539], [-5.781, 10.002, 18.827], [-4.351, 9.136, 18.285], [-7.219, 10.836, 21.836], [-7.222, 12.504, 23.099], [-7.225, 12.503, 24.836], [-5.781, 11.668, 25.34], [-7.206, 12.502, 20.567], [-7.197, 12.515, 18.864], [-5.746, 11.673, 18.286], [-2.895, 8.328, 21.843], [-2.895, 9.998, 23.099], [-2.892, 10.001, 24.836], [-1.447, 9.169, 25.341], [-2.905, 9.986, 20.566], [-2.897, 9.971, 18.862], [-1.448, 9.141, 18.355], [-4.339, 10.829, 21.835], [-4.338, 12.499, 23.102], [-4.337, 12.502, 24.838], [-2.891, 11.669, 25.342], [-4.331, 12.496, 20.573], [-4.316, 12.492, 18.868], [-2.877, 11.635, 18.333], [-5.776, 13.338, 21.844], [-5.784, 15.009, 23.105], [-5.782, 15.005, 24.841], [-4.337, 14.17, 25.344], [-5.772, 15.015, 20.586], [-5.772, 15.012, 18.885], [-4.316, 14.164, 18.37], [0.003, 8.331, 21.841], [-0.004, 10.002, 23.1], [-0.002, 10.001, 24.838], [1.442, 9.166, 25.341], [-0.003, 10.002, 20.577], [-0.003, 10.001, 18.877], [1.465, 9.179, 18.355], [-1.452, 10.831, 21.841], [-1.449, 12.501, 23.104], [-1.446, 12.503, 24.84], [-0.0, 11.669, 25.341], [-1.46, 12.51, 20.584], [-1.457, 12.509, 18.884], [-0.025, 11.681, 18.354], [-2.894, 13.334, 21.854], [-2.893, 15.006, 23.112], [-2.892, 15.005, 24.845], [-1.444, 14.171, 25.344], [-2.893, 15.007, 20.606], [-2.892, 15.006, 18.908], [-1.45, 14.194, 18.369], [-0.006, 13.342, 21.843], [0.002, 15.008, 23.102], [-0.001, 15.006, 24.838], [1.445, 14.172, 25.34], [0.001, 15.017, 20.573], [-0.003, 15.03, 18.869], [1.422, 14.2, 18.286], [-1.443, 15.839, 21.855], [-1.445, 17.509, 23.104], [-1.446, 17.508, 24.84], [-0.001, 16.674, 25.341], [-1.446, 17.496, 20.585], [-1.447, 17.496, 18.885], [0.02, 16.705, 18.335], [-0.003, -0.002, 15.673], [-0.63, 2.653, 15.703], [-2.694, 0.863, 15.729], [-4.617, -1.099, 15.781], [-6.577, -3.11, 15.729], [-1.336, 5.325, 15.707], [-3.392, 3.493, 15.707], [-5.416, 1.553, 15.78], [-7.314, -0.465, 15.78], [-1.99, 8.138, 15.702], [-3.95, 6.19, 15.707], [-6.059, 4.214, 15.703], [-8.074, 2.239, 15.729], [-1.556, -0.385, 13.615], [-2.222, 2.31, 13.615], [-4.223, 0.385, 13.615], [-6.223, -1.54, 13.615], [-8.223, -3.465, 13.615], [-2.889, 5.004, 13.615], [-4.89, 3.08, 13.615], [-6.89, 1.155, 13.615], [-0.222, 4.234, 13.615], [-3.556, 7.699, 13.615], [-5.556, 5.774, 13.615], [-7.557, 3.85, 13.615], [-0.889, 6.929, 13.615], [0.0, 0.0, 11.364], [-0.667, 2.695, 11.364], [-2.667, 0.77, 11.364], [-4.667, -1.155, 11.364], [-6.668, -3.08, 11.364], [-1.334, 5.389, 11.364], [-3.334, 3.465, 11.364], [-5.334, 1.54, 11.364], [-7.334, -0.385, 11.364], [-2.0, 8.084, 11.364], [-4.0, 6.159, 11.364], [-6.001, 4.234, 11.364], [-8.001, 2.31, 11.364], [-1.556, -0.385, 9.099], [-2.222, 2.31, 9.099], [-4.223, 0.385, 9.099], [-6.223, -1.54, 9.099], [-8.223, -3.465, 9.099], [-2.889, 5.004, 9.099], [-4.89, 3.08, 9.099], [-6.89, 1.155, 9.099], [-0.222, 4.234, 9.099], [-3.556, 7.699, 9.099], [-5.556, 5.774, 9.099], [-7.557, 3.85, 9.099], [-0.889, 6.929, 9.099], [0.0, 0.0, 7.0], [-0.667, 2.695, 7.0], [-2.667, 0.77, 7.0], [-4.667, -1.155, 7.0], [-6.668, -3.08, 7.0], [-1.334, 5.389, 7.0], [-3.334, 3.465, 7.0], [-5.334, 1.54, 7.0], [-7.334, -0.385, 7.0], [-2.0, 8.084, 7.0], [-4.0, 6.159, 7.0], [-6.001, 4.234, 7.0], [-8.001, 2.31, 7.0]]}, "structure_after_dft": {"cell_A": [[0.0, 10.009, 0.0], [-8.668, -5.004, 0.0], [0.0, 0.0, 32.344]], "symbols": ["Mo", "N", "Si", "N", "N", "Si", "N", "Mo", "N", "Si", "N", "N", "Si", "N", "Mo", "N", "Si", "N", "N", "Si", "N", "Mo", "N", "Si", "N", "N", "Si", "N", "Mo", "N", "Si", "N", "N", "Si", "N", "Mo", "N", "Si", "N", "N", "Si", "N", "Mo", "N", "Si", "N", "N", "Si", "N", "Mo", "N", "Si", "N", "N", "Si", "N", "Mo", "N", "Si", "N", "N", "Si", "N", "Mo", "N", "Si", "N", "N", "Si", "N", "Mo", "N", "Si", "N", "N", "Si", "N", "Mo", "N", "Si", "N", "N", "Si", "N", "Re", "Re", "Re", "Re", "Re", "Re", "Re", "Re", "Re", "Re", "Re", "Re", "Re", "Re", "Re", "Re", "Re", "Re", "Re", "Re", "Re", "Re", "Re", "Re", "Re", "Re", "Re", "Re", "Re", "Re", "Re", "Re", "Re", "Re", "Re", "Re", "Re", "Re", "Re", "Re", "Re", "Re", "Re", "Re", "Re", "Re", "Re", "Re", "Re", "Re", "Re", "Re", "Re", "Re", "Re", "Re", "Re", "Re", "Re", "Re", "Re", "Re", "Re", "Re", "Re"], "positions_A": [[-7.241, 5.817, 22.04], [-7.241, 7.485, 23.283], [-7.241, 7.484, 25.018], [-5.797, 6.649, 25.515], [-7.243, 7.488, 20.792], [-7.247, 7.489, 19.058], [-5.806, 6.652, 18.571], [-4.352, 5.816, 22.042], [-4.353, 7.485, 23.284], [-4.352, 7.484, 25.018], [-2.908, 6.65, 25.516], [-4.354, 7.484, 20.792], [-4.356, 7.482, 19.057], [-2.91, 6.647, 18.58], [-5.797, 8.319, 22.037], [-5.796, 9.986, 23.281], [-5.796, 9.985, 25.017], [-4.352, 9.152, 25.514], [-5.796, 9.986, 20.784], [-5.796, 9.986, 19.046], [-4.355, 9.145, 18.553], [-7.24, 10.819, 22.037], [-7.239, 12.487, 23.283], [-7.241, 12.487, 25.018], [-5.796, 11.653, 25.514], [-7.236, 12.487, 20.793], [-7.234, 12.49, 19.059], [-5.788, 11.655, 18.554], [-2.908, 8.316, 22.039], [-2.909, 9.984, 23.283], [-2.908, 9.985, 25.018], [-1.463, 9.152, 25.515], [-2.91, 9.982, 20.792], [-2.909, 9.978, 19.058], [-1.461, 9.145, 18.58], [-4.353, 10.818, 22.037], [-4.352, 12.486, 23.284], [-4.352, 12.487, 25.018], [-2.907, 11.653, 25.515], [-4.351, 12.486, 20.792], [-4.348, 12.485, 19.058], [-2.905, 11.644, 18.571], [-5.795, 13.322, 22.039], [-5.797, 14.99, 23.285], [-5.796, 14.99, 25.019], [-4.352, 14.155, 25.516], [-5.795, 14.993, 20.798], [-5.795, 14.993, 19.066], [-4.349, 14.155, 18.58], [-0.016, 8.316, 22.04], [-0.018, 9.985, 23.285], [-0.018, 9.985, 25.019], [1.427, 9.151, 25.515], [-0.018, 9.985, 20.8], [-0.018, 9.985, 19.07], [1.431, 9.156, 18.581], [-1.464, 10.819, 22.04], [-1.463, 12.487, 23.285], [-1.462, 12.488, 25.019], [-0.018, 11.654, 25.515], [-1.466, 12.488, 20.798], [-1.466, 12.487, 19.065], [-0.024, 11.654, 18.581], [-2.908, 13.322, 22.042], [-2.907, 14.99, 23.286], [-2.907, 14.99, 25.02], [-1.462, 14.156, 25.516], [-2.907, 14.99, 20.8], [-2.907, 14.99, 19.067], [-1.463, 14.158, 18.581], [-0.019, 13.323, 22.04], [-0.016, 14.99, 23.284], [-0.018, 14.99, 25.018], [1.427, 14.156, 25.514], [-0.017, 14.991, 20.793], [-0.017, 14.994, 19.058], [1.423, 14.163, 18.554], [-1.462, 15.823, 22.042], [-1.462, 17.492, 23.285], [-1.463, 17.492, 25.019], [-0.018, 16.658, 25.515], [-1.462, 17.489, 20.798], [-1.461, 17.489, 19.065], [-0.011, 16.664, 18.572], [0.001, 0.001, 15.362], [-0.651, 2.686, 15.37], [-2.668, 0.8, 15.379], [-4.652, -1.14, 15.397], [-6.641, -3.095, 15.379], [-1.335, 5.379, 15.37], [-3.344, 3.471, 15.37], [-5.357, 1.543, 15.396], [-7.329, -0.407, 15.396], [-2.0, 8.105, 15.371], [-3.989, 6.164, 15.371], [-6.016, 4.224, 15.37], [-8.026, 2.295, 15.377], [-1.556, -0.385, 13.288], [-2.222, 2.31, 13.288], [-4.223, 0.385, 13.288], [-6.223, -1.54, 13.288], [-8.223, -3.465, 13.288], [-2.889, 5.004, 13.288], [-4.89, 3.08, 13.288], [-6.89, 1.155, 13.288], [-0.222, 4.234, 13.288], [-3.556, 7.699, 13.288], [-5.556, 5.774, 13.288], [-7.557, 3.85, 13.288], [-0.889, 6.929, 13.288], [0.0, 0.0, 11.033], [-0.667, 2.695, 11.033], [-2.667, 0.77, 11.033], [-4.667, -1.155, 11.033], [-6.668, -3.08, 11.033], [-1.334, 5.389, 11.033], [-3.334, 3.465, 11.033], [-5.334, 1.54, 11.033], [-7.334, -0.385, 11.033], [-2.0, 8.084, 11.033], [-4.0, 6.159, 11.033], [-6.001, 4.234, 11.033], [-8.001, 2.31, 11.033], [-1.556, -0.385, 8.787], [-2.222, 2.31, 8.787], [-4.223, 0.385, 8.787], [-6.223, -1.54, 8.787], [-8.223, -3.465, 8.787], [-2.889, 5.004, 8.787], [-4.89, 3.08, 8.787], [-6.89, 1.155, 8.787], [-0.222, 4.234, 8.787], [-3.556, 7.699, 8.787], [-5.556, 5.774, 8.787], [-7.557, 3.85, 8.787], [-0.889, 6.929, 8.787], [0.0, 0.0, 6.683], [-0.667, 2.695, 6.683], [-2.667, 0.77, 6.683], [-4.667, -1.155, 6.683], [-6.668, -3.08, 6.683], [-1.334, 5.389, 6.683], [-3.334, 3.465, 6.683], [-5.334, 1.54, 6.683], [-7.334, -0.385, 6.683], [-2.0, 8.084, 6.683], [-4.0, 6.159, 6.683], [-6.001, 4.234, 6.683], [-8.001, 2.31, 6.683]]}}], "run_times": ["starting structure from the learned potential PET-MAD, 2 runs (136 to 149 atoms): 74 to 112 s each on 16 vCPUs (Intel Xeon).", "r²SCAN+rVV10 relaxation in our DFT code, 2 runs (136 to 149 atoms): 1,316 to 1,596 s each on 60 vCPUs (AMD EPYC, Intel Xeon).", "r²SCAN+rVV10 single point in our DFT code, 2 runs (136 to 149 atoms): 371 to 473 s each on 60 vCPUs (AMD EPYC, Intel Xeon).", "r²SCAN+rVV10 single points on the whole and its two parts in our DFT code, 2 runs (136 to 149 atoms): 220 to 374 s each on 60 vCPUs (Intel Xeon)."]}